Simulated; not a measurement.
{"formula": "Ni2RuRh3", "space_group": "Fddd", "property": "Mössbauer parameters", "of": {"nucleus": "99Ru"}, "method": {"name": "r²SCAN", "program": "dft", "known_error": "In our tests its isomer shifts missed 11 measured ones by 0.06 mm/s on average, of a range of 1.9."}, "notes": ["The parameters are for atoms at rest. Velocities are for the γ ray of 89.4 keV. The coupling is eQVzz, for the excited level's tabulated quadrupole moment Q of +231 mb (Stone, IAEA, INDC(NDS)-0833, 2021).", "The hyperfine field rests on the calculated magnetic order, leaves out its orbital and dipolar parts, which can be as large, and isn't given as a value. In our tests on two oxides, with parallel spins, it was 0.9 and 2.9 times the measured one.", "The isomer shift is against Ru metal, from the density at the nucleus by a straight line that is fitted to the measured shifts of 11 sites. Four of those are complex ions, which we calculated in salts of our own choice. We haven't compared this nucleus's calculated couplings with measured ones.", "The gradients are those of the magnetic state, whose order, uneven filling of the orbitals or slight distortion can give a site a gradient or an asymmetry that the structure's symmetry forbids.", "The remaining notes are on the crystal's structure and ground state.", "r²SCAN can give a metal moments that are too large, or that the real one lacks, and can choose the wrong order."], "values": {"sites": {"Ru": {"isomer_shift_mm_per_s": -0.01, "quadrupole_coupling_mm_per_s": -0.02, "Vzz_1e21_V_per_m2": -0.24, "asymmetry": 0.71, "Vzz_axis": "along a (towards a neighbouring Rh)", "contact_hyperfine_field_T": null}}}, "structure": {"origin_choice": 2, "cell": {"a": 5.234, "b": 7.469, "c": 15.667}, "sites": [["Ni", "16g", 0.125, 0.125, 0.4596], ["Ru", "8a", 0.125, 0.125, 0.125], ["Rh", "8b", 0.125, 0.125, 0.625], ["Rh", "16g", 0.125, 0.125, 0.2932]], "relaxed_in": "r²SCAN", "starting_structure": "a calculated one from the Alexandria database"}, "ground_state": {"method": "r²SCAN", "program": "dft", "energy_above_hull_meV_per_atom": 66, "magnetic_order": "ferromagnetic"}, "notes_on_the_results": {"notes": ["At Ru the calculation gives a contact hyperfine field of −11.4 T, counted as positive along the crystal's net spin moment.", "By Löwdin's projections, Ru's d orbitals hold 7.23 electrons, and dxy + dx²−y² − (dxz + dyz)/2 − dz² is −0.01, with z along the axis of Vzz. These counts move charge from anions to cations, so they compare only between sites with like neighbours, and to about 0.03 electron. A positive imbalance makes Vzz more positive, but uneven p orbitals, which aren't counted, often outweigh it."]}, "run_times": {"this_property": ["r²SCAN single point with electric field gradients, 2 runs (12 atoms, spin-polarised): 90 s (720 k-points) and 2.3 min (1,152 k-points) on 16 vCPUs (Intel Xeon).", "r²SCAN single point (12 atoms, 720 k-points, spin-polarised): 1.7 min on 16 vCPUs (Intel Xeon).", "Together these used 88 vCPU-minutes."]}}